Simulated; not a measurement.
{"formula": "Gd2Mo3O12", "space_group": "P-42_1m", "property": "dielectric response", "method": {"name": "r²SCAN finite displacements for the vibrations and the Born charges, by forces and Berry phases, and HSE06 perturbation theory for the electronic permittivity, at 0 K, in its magnetic order and averaged over that order's domains", "program": "dft", "known_error": "In our tests of this method on magnetic insulators in which HSE06 gave a value, most of them with a U, the electronic permittivity was typically 5% from the measured one (12 crystals, whose mean errors reached 10%), and the static one typically 7% (15, many measured at room temperature, whose mean errors reached 21%)."}, "notes": ["The indices and the reflectance, at normal incidence, hold well below the gap and above the vibrations, and the polarisability is by Clausius and Mossotti's relation. A single permittivity is a mean over directions, and the single index and the reflectance follow from the mean electronic permittivity. The principal indices are listed lowest first, and the birefringence is their spread.", "Tensors have x along a and y in the plane of a and b, and a Born tensor is that of the atom at its site's listed position, with a row for each direction of the field. An element's sites are numbered in the structure's order.", "The listed frequencies are harmonic, at Γ and transverse, with each degenerate set given once. Stability away from Γ wasn't calculated.", "The static permittivity is for a cell that keeps its shape, so it leaves out any part from a piezoelectric strain.", "The remaining notes are on the crystal's structure and ground state.", "A real form can lie above another if it is made at high pressure or temperature. DFT can also misrank two forms, as r²SCAN puts rutile above anatase, and hcp Co above bcc.", "In a wide-gap oxide of Ti, V, Nb, Ta, Mo or W, the gap in r²SCAN is typically 0 to 15% below the measured edge of absorption, by our tests.", "r²SCAN can choose the wrong magnetic order, or give one to a crystal that really has none."], "caution": "Some of these results are doubtful; see the notes after them.", "structure": {"cell": {"a": 7.436, "c": 10.67}, "sites": [["Gd", "4e", 0.1874, 0.6874, 0.2616], ["Mo", "2a", 0, 0, 0], ["Mo", "4e", 0.2075, 0.7075, 0.6445], ["O", "4e", 0.1952, 0.6952, 0.4807], ["O", "4e", 0.3725, 0.8725, 0.6899], ["O", "8f", 0.0021, 0.2255, 0.7038], ["O", "8f", 0.0404, 0.8113, 0.0958]], "relaxed_in": "r²SCAN", "starting_structure": "a calculated one from the Materials Project"}, "values": {"static_permittivity": 8.38, "electronic_permittivity": 3.13, "ionic_permittivity": 5.24, "refractive_index": 1.77, "principal_refractive_indices": [1.755, 1.755, 1.801], "birefringence": 0.046, "reflectance_below_the_gap": 0.077, "electronic_polarisability_Å3_per_formula_unit": 29.3, "static_permittivity_tensor": [[8.44, 0, 0], [0, 8.44, 0], [0, 0, 8.25]], "electronic_permittivity_tensor": [[3.08, 0, 0], [0, 3.08, 0], [0, 0, 3.24]], "born_charges_e": [{"site": "Gd", "mean": 5.02, "tensor": [[4.85, -0.32, -0.16], [-0.32, 4.85, -0.16], [0.22, 0.22, 5.37]]}, {"site": "Mo1", "mean": 4.17, "tensor": [[3.62, -0.73, 0], [0.73, 3.62, 0], [0, 0, 5.28]]}, {"site": "Mo2", "mean": 3.93, "tensor": [[3.97, 0.1, -0.12], [0.1, 3.97, -0.12], [0.12, 0.12, 3.83]]}, {"site": "O1", "mean": -1.69, "tensor": [[-0.67, -0.05, 0.09], [-0.05, -0.67, 0.09], [-0.14, -0.14, -3.73]]}, {"site": "O2", "mean": -2.09, "tensor": [[-2.61, -0.91, -0.54], [-0.91, -2.61, -0.54], [-0.5, -0.5, -1.05]]}, {"site": "O3", "mean": -1.72, "tensor": [[-3.31, 0.69, -0.83], [0.46, -0.88, 0.3], [-0.84, 0.34, -0.98]]}, {"site": "O4", "mean": -1.91, "tensor": [[-1.1, 0.86, -0.84], [0.54, -2.07, 1.37], [-0.74, 1.69, -2.55]]}], "infrared_active_frequencies_cm-1": [36, 52, 89, 92, 94, 113, 115, 132, 140, 144, 159, 160, 182, 184, 198, 199, 228, 277, 294, 311, 314, 326, 327, 330, 349, 355, 358, 364, 398, 746, 815, 822, 842, 848, 848, 928, 956, 959, 991], "permittivity_that_each_adds": [0.0, 0.19, 0.0, 0.02, 0.07, 0.06, 0.0, 0.16, 0.64, 0.81, 0.36, 0.08, 0.21, 0.55, 0.46, 0.18, 0.07, 0.0, 0.03, 0.02, 0.08, 0.0, 0.0, 0.02, 0.0, 0.01, 0.08, 0.0, 0.14, 0.13, 0.05, 0.27, 0.11, 0.01, 0.32, 0.06, 0.0, 0.03, 0.0], "other_optical_frequencies_cm-1": [39, 57, 74, 85, 98, 98, 116, 134, 145, 157, 160, 170, 189, 195, 198, 230, 279, 299, 300, 307, 318, 326, 337, 353, 362, 372, 377, 807, 808, 854, 856, 857, 960, 962, 974], "highest_polar_longitudinal_frequency_cm-1": 1003}, "measured": ["Measured on Gd2(MoO4)3 (orthorhombic, class mm2, Pba2): refractive index 1.848 (single crystal, at 633 nm, in the basal plane, 300 K).", "Measured on Gd2(MoO4)3 (orthorhombic, Pba2): refractive index 1.8142 (single crystal, at 1064.2 nm, least principal value).", "Measured on Gd2(MoO4)3 (phase not stated): refractive index 1.839 (at 632.8 nm, middle principal value).", "Measured on Gd2(MoO4)3 (Pba2): static permittivity 9.5 (298 K, clamped, at 1 kHz).", "Measured on Gd2(MoO4)3 (Pba2): static permittivity 10 (298 K, constant stress).", "Measured on Gd2(MoO4)3 (Pba2): static permittivity 9.5 (298 K, constant strain (clamped), at 1 kHz)."], "ground_state": {"method": "r²SCAN", "program": "dft", "energy_above_hull_meV_per_atom": 10, "magnetic_order": "antiferromagnetic", "kind_of_order_is_decided_in_this_method": false}, "notes_on_the_results": {"notes": ["Perturbation theory here doesn't take r²SCAN with spin, so the electronic permittivity is HSE06's, on the same structure. The field's k-mesh was a little too coarse. So HSE06's response is corrected by half of the change that PBEsol+U shows from that mesh to a converged one, since HSE06's electronic permittivity changed by about that share in our tests. Uncorrected, the mean electronic permittivity is 3.11.", "Of the 5.24 that the ions add to the mean permittivity, 0.81 comes from the vibration at 144 cm⁻¹ (kinetic energy 52% O, 24% Gd and 24% Mo), 0.64 from that at 140 cm⁻¹ (52% O, 30% Gd and 18% Mo) and 0.55 from that at 184 cm⁻¹ (38% Mo, 35% Gd and 27% O). The lowest vibration that adds 0.1 or more is at 52 cm⁻¹ (48% Gd, 29% Mo and 23% O), and adds 0.19. The polar vibrations' mean frequency, weighted by what each adds and taken over inverse squares, is 152 cm⁻¹.", "The lowest optical vibration's kinetic energy is 69% O, 18% Gd and 13% Mo, and the highest one's 84% O and 16% Mo.", "For comparison, the crystal was relaxed again and calculated wholly in PBEsol, with a U of 4.38 eV on Mo. Its volume there is 0.9% smaller. That gives a mean electronic permittivity of 3.59 and a static one of 9.24, with the lowest vibration at 38 cm⁻¹. That relaxation, and any run in PBEsol with phonons or Berry phases, count in this record's times, but not in its values.", "The remaining notes are on the crystal's structure and ground state.", "The crystal lies 10 meV per atom above another structure of this formula, a measured one (COD 4002087) in space group C2/c.", "The magnetic order is undecided, since the lowest states are too close to rank with confidence."]}, "run_times": {"this_property": ["r²SCAN finite-difference Γ-point phonons with their ground state (34 atoms, 3×3×3 k-mesh, spin-polarised): 76 min on 16 vCPUs (AMD EPYC).", "r²SCAN single point with Berry-phase polarisation, 52 runs (34 atoms, 3×3×3 k-mesh, spin-polarised): 2.6 to 4.9 min each on 16 vCPUs, summing to 3.1 h.", "HSE06 single point (34 atoms, 4 k-points, spin-polarised): 5.1 min on 16 vCPUs (Intel Xeon).", "HSE06 DFPT permittivity and Born charges with their ground state (34 atoms, 4 k-points, spin-polarised): 27 min on 32 vCPUs (AMD EPYC).", "PBEsol+U single point, 3 runs (34 atoms, spin-polarised): from 31 s (3×3×3 k-mesh) to 2.6 min (72 k-points) on 16 vCPUs (AMD EPYC), summing to 4.6 min.", "PBEsol+U single point with band energies, 4 runs (34 atoms, spin-polarised): from 1.9 min (72 k-points, bands at 40 k-points) to 2.8 min (64 k-points, bands at 53 k-points) on 16 vCPUs (AMD EPYC), summing to 9.4 min.", "PBEsol+U DFPT permittivity and Born charges with their ground state, 2 runs (34 atoms, spin-polarised): 2.9 min (4 k-points) and 8.6 min (3×3×3 k-mesh, 4×4×4 k-mesh for the field's response in a reduced basis) on 16 vCPUs (AMD EPYC).", "PBEsol+U relaxation (34 atoms, 3×3×3 k-mesh, spin-polarised, 5 steps): 1.7 min on 16 vCPUs (AMD EPYC).", "PBEsol+U DFPT Γ-point phonons, permittivity and Born charges with their ground state (34 atoms, 3×3×3 k-mesh, 4×4×4 k-mesh for the field's response in a reduced basis, spin-polarised): 2.1 h on 16 vCPUs (AMD EPYC).", "Together these used 126 vCPU-hours."]}}